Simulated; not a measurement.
{"formula": "CoSb2S2O4F12", "space_group": "P-1", "property": "phonon spectrum", "method": {"name": "harmonic phonons by finite displacements in r²SCAN+U+rVV10", "program": "The DFT code for the forces and phonopy 4.13 for the interpolation, with our own scripts for the force constants and sums", "known_error": "In our tests of r²SCAN on magnetic insulators, mostly with a U, the highest optical frequency at Γ, without any longitudinal shift, was typically 1% from the measured one and at worst 35% (17 crystals), and the entropy, which lacks the spins' part, up to 22% too low (4)."}, "notes": ["The force constants are from frozen waves at 12 distinct wavevectors, on a superlattice that is at least 15 Å across.", "The LO–TO splitting is from Born charges and ε∞ found by perturbation theory with PBEsol+U, on the crystal as relaxed in PBEsol+U, with a U of 3.32 eV on Co, so the longitudinal modes and the highest frequency are less sure than the rest.", "The optical frequencies at Γ are without the shift of the longitudinal modes.", "The sums over the modes are given whether or not the crystal survives to each temperature, and leave out anharmonicity, thermal expansion and the spins' part.", "An instability between the calculated wavevectors could be missed, as could a weak one to a uniform strain.", "The Debye temperature is that of a Debye spectrum with the same mean frequency, and can lie far from the usual one, which rests on the sound waves.", "Wavevectors q are in the reciprocal axes of the conventional cell.", "The values leave out spin–orbit coupling.", "The remaining notes are on the crystal's structure and ground state.", "In our tests on five chlorides and bromides, the gap in r²SCAN with a U was up to 1.5 eV too narrow. We have tested no fluoride, whose gap may be several eV too narrow.", "r²SCAN+U+rVV10 can choose the wrong magnetic order, or give one to a crystal that really has none."], "caution": "Some of these results are doubtful; see the notes after them.", "values": {"has_imaginary_modes": null, "highest_frequency_cm-1": 1331, "optical_frequencies_at_gamma_cm-1": [41, 54, 59, 62, 66, 67, 76, 77, 91, 91, 104, 105, 113, 116, 123, 125, 143, 148, 168, 171, 174, 177, 187, 200, 205, 225, 226, 235, 252, 254, 256, 261, 272, 272, 276, 280, 283, 295, 320, 322, 328, 360, 498, 511, 529, 540, 546, 571, 618, 622, 646, 648, 664, 666, 673, 688, 1127, 1137, 1313, 1319], "highest_longitudinal_frequency_at_gamma_cm-1": 1331, "frequencies_at_zone_boundary_cm-1": {"q = (0, 1/2, 0)": [18, 31, 44, 45, 50, 54, 56, 66, 70, 74, 86, 90, 92, 98, 105, 109, 116, 124, 125, 143, 146, 169, 171, 174, 176, 187, 200, 211, 225, 228, 242, 252, 255, 258, 269, 273, 277, 278, 282, 288, 298, 317, 320, 329, 367, 499, 510, 530, 543, 552, 574, 619, 623, 647, 648, 665, 668, 692, 694, 1136, 1137, 1316, 1317], "q = (0, 0, 1/2)": [19, 26, 34, 37, 47, 58, 63, 64, 67, 73, 74, 87, 95, 105, 106, 115, 116, 123, 132, 139, 143, 166, 173, 175, 180, 182, 205, 205, 221, 230, 249, 250, 254, 259, 262, 272, 272, 275, 284, 287, 292, 320, 323, 333, 367, 498, 510, 528, 543, 553, 571, 623, 625, 648, 654, 668, 668, 684, 685, 1135, 1139, 1320, 1321], "q = (0, 1/2, 1/2)": [25, 30, 35, 44, 46, 60, 61, 68, 70, 74, 83, 89, 91, 98, 106, 113, 114, 126, 129, 138, 139, 168, 171, 173, 179, 184, 204, 209, 222, 232, 246, 250, 257, 259, 260, 271, 275, 279, 286, 291, 294, 317, 325, 330, 366, 498, 507, 533, 543, 557, 574, 617, 628, 647, 648, 663, 670, 690, 697, 1126, 1143, 1314, 1322], "q = (1/2, 1/2, 1/2)": [30, 38, 41, 56, 62, 65, 74, 75, 78, 82, 86, 89, 92, 97, 106, 107, 111, 123, 127, 135, 145, 155, 167, 173, 178, 188, 197, 204, 218, 226, 239, 249, 256, 258, 265, 270, 276, 277, 283, 289, 300, 322, 329, 342, 348, 515, 527, 529, 540, 560, 567, 611, 621, 651, 653, 665, 670, 680, 682, 1126, 1134, 1323, 1325], "q = (1/2, 1/2, 0)": [38, 41, 50, 54, 61, 69, 69, 76, 77, 82, 85, 91, 93, 97, 104, 109, 109, 122, 126, 137, 139, 159, 170, 174, 176, 182, 200, 204, 217, 231, 241, 247, 257, 258, 268, 271, 272, 280, 282, 287, 300, 320, 328, 343, 347, 514, 521, 536, 537, 559, 568, 615, 616, 653, 655, 667, 670, 679, 683, 1129, 1131, 1322, 1327], "q = (1/2, 0, 1/2)": [39, 44, 50, 56, 57, 63, 64, 72, 78, 83, 84, 88, 91, 104, 105, 110, 118, 121, 125, 135, 139, 158, 164, 173, 178, 184, 203, 205, 223, 228, 242, 250, 252, 258, 266, 271, 273, 279, 282, 287, 300, 318, 328, 344, 350, 515, 521, 531, 543, 557, 565, 616, 616, 652, 656, 667, 668, 682, 684, 1128, 1132, 1322, 1328], "q = (1/2, 0, 0)": [39, 46, 47, 54, 55, 66, 71, 75, 76, 77, 80, 86, 92, 103, 107, 110, 120, 121, 123, 137, 137, 160, 167, 172, 177, 180, 201, 205, 223, 233, 244, 247, 256, 257, 266, 268, 276, 278, 281, 286, 302, 318, 328, 345, 348, 514, 520, 533, 540, 556, 566, 614, 618, 651, 654, 666, 667, 680, 694, 1127, 1132, 1322, 1328]}, "dispersion_cm-1": {"(ζ, 0, 0)": {"ζ = 0": [0, 0, 0, 41, 54, 59, 61, 66, 67, 77, 77, 91, 91, 105, 105, 113, 116, 123, 125, 143, 150, 168, 172, 174, 183, 187, 205, 206, 225, 228, 235, 252, 256, 258, 272, 272, 276, 277, 280, 284, 295, 321, 322, 335, 361, 498, 526, 529, 541, 546, 571, 619, 622, 646, 654, 666, 667, 688, 694, 1127, 1137, 1319, 1321], "ζ = 1/4": [25, 34, 47, 50, 54, 58, 65, 69, 74, 78, 80, 87, 94, 101, 106, 110, 114, 121, 125, 139, 146, 165, 169, 174, 177, 185, 199, 213, 220, 230, 238, 250, 257, 262, 266, 271, 275, 280, 281, 285, 299, 315, 327, 341, 355, 505, 521, 533, 543, 548, 569, 617, 619, 650, 655, 666, 667, 684, 693, 1127, 1135, 1321, 1327], "ζ = 1/2": [39, 46, 47, 54, 55, 66, 71, 75, 76, 77, 80, 86, 92, 103, 107, 110, 120, 121, 123, 137, 137, 160, 167, 172, 177, 180, 201, 205, 223, 233, 244, 247, 256, 257, 266, 268, 276, 278, 281, 286, 302, 318, 328, 345, 348, 514, 520, 533, 540, 556, 566, 614, 618, 651, 654, 666, 667, 680, 694, 1127, 1132, 1322, 1328]}, "(0, ζ, 0)": {"ζ = 0": [0, 0, 0, 41, 54, 60, 61, 66, 67, 75, 77, 91, 91, 104, 105, 115, 116, 124, 125, 143, 153, 171, 173, 174, 177, 187, 200, 205, 225, 226, 240, 252, 256, 256, 272, 272, 276, 280, 280, 287, 295, 321, 322, 328, 364, 498, 512, 529, 542, 555, 571, 619, 622, 646, 648, 665, 666, 688, 701, 1136, 1137, 1315, 1319], "ζ = 1/4*": [12, 19, 30, 46, 52, 55, 60, 64, 70, 73, 82, 89, 96, 100, 106, 112, 116, 124, 125, 143, 150, 170, 171, 174, 176, 187, 200, 209, 225, 227, 241, 252, 254, 258, 270, 273, 276, 279, 281, 287, 297, 319, 321, 329, 365, 498, 511, 530, 543, 553, 573, 619, 623, 646, 647, 665, 667, 689, 698, 1136, 1137, 1315, 1318], "ζ = 1/2": [18, 31, 44, 45, 50, 54, 56, 66, 70, 74, 86, 90, 92, 98, 105, 109, 116, 124, 125, 143, 146, 169, 171, 174, 176, 187, 200, 211, 225, 228, 242, 252, 255, 258, 269, 273, 277, 278, 282, 288, 298, 317, 320, 329, 367, 499, 510, 530, 543, 552, 574, 619, 623, 647, 648, 665, 668, 692, 694, 1136, 1137, 1316, 1317]}, "(0, 0, ζ)": {"ζ = 0": [0, 0, 0, 41, 54, 60, 61, 66, 67, 76, 77, 91, 91, 104, 105, 113, 116, 124, 125, 143, 150, 169, 171, 174, 178, 187, 201, 205, 225, 226, 247, 252, 255, 256, 263, 272, 275, 276, 280, 284, 295, 322, 324, 330, 368, 498, 512, 529, 541, 554, 571, 622, 626, 646, 654, 666, 667, 682, 688, 1137, 1139, 1319, 1324], "ζ = 1/4*": [11, 15, 21, 39, 53, 59, 63, 64, 68, 70, 79, 89, 93, 104, 106, 114, 116, 123, 127, 142, 147, 167, 172, 175, 178, 185, 203, 206, 222, 229, 248, 251, 254, 258, 262, 272, 273, 275, 283, 286, 294, 321, 324, 332, 367, 498, 511, 528, 542, 554, 571, 622, 626, 647, 654, 667, 668, 683, 687, 1136, 1139, 1319, 1323], "ζ = 1/2": [19, 26, 34, 37, 47, 58, 63, 64, 67, 73, 74, 87, 95, 105, 106, 115, 116, 123, 132, 139, 143, 166, 173, 175, 180, 182, 205, 205, 221, 230, 249, 250, 254, 259, 262, 272, 272, 275, 284, 287, 292, 320, 323, 333, 367, 498, 510, 528, 543, 553, 571, 623, 625, 648, 654, 668, 668, 684, 685, 1135, 1139, 1320, 1321]}}, "density_of_states": {"bin_width_cm-1": 100, "percent_of_modes": [21, 21, 23, 7, 0, 9, 13, 0, 0, 0, 0, 3, 0, 3]}, "mean_frequency_cm-1": 336, "mean_frequency_by_element_cm-1": {"Co": 206, "Sb": 243, "S": 408, "O": 439, "F": 317}, "debye_temperature_of_the_mean_frequency_K": 645, "widest_gap_cm-1": 423, "branch_groups": [{"branches": 41, "range_cm-1": [0, 302], "kinetic_energy_percent": {"F": 56, "O": 18, "Sb": 11}}, {"branches": 4, "range_cm-1": [312, 370], "kinetic_energy_percent": {"F": 54, "Co": 23}}, {"branches": 6, "range_cm-1": [498, 574], "kinetic_energy_percent": {"F": 65, "O": 25}}, {"branches": 2, "range_cm-1": [611, 629], "kinetic_energy_percent": {"F": 93}}, {"branches": 6, "range_cm-1": [646, 703], "kinetic_energy_percent": {"F": 83, "Sb": 17}}, {"branches": 2, "range_cm-1": [1126, 1145], "kinetic_energy_percent": {"O": 75, "S": 25}}, {"branches": 2, "range_cm-1": [1313, 1331], "kinetic_energy_percent": {"O": 60, "S": 39}}], "zero_point_energy_meV_per_atom": 62.5, "vibrational_free_energy_meV_per_atom": {"50 K": 62, "100 K": 58, "200 K": 43, "298 K": 20, "600 K": -88, "1000 K": -287}, "vibrational_entropy_J_per_K_mol_atoms": {"50 K": 3.8, "100 K": 9.5, "200 K": 19.2, "298 K": 26.4, "600 K": 41.4, "1000 K": 53.5}, "isochoric_heat_capacity_J_per_K_mol_atoms": {"50 K": 5.8, "100 K": 11.0, "200 K": 16.7, "298 K": 19.6, "600 K": 23.0, "1000 K": 24.1}, "isochoric_specific_heat_at_298_K_J_per_g_K": 0.624, "mean_on_site_force_constant_N_per_m": {"Co": 191, "Sb": 806, "S": 715, "O": 369, "F": 161}, "rms_displacement_along_one_axis_at_298_K_Å": null, "rms_displacement_along_one_axis_at_0_K_Å": null, "rms_displacement_by_axis_at_298_K_Å": null}, "structure": {"cell": {"a": 4.913, "b": 7.674, "c": 8.28, "alpha": 97.97, "beta": 90.69, "gamma": 97.92}, "sites": [["Co", "1a", 0, 0, 0], ["Sb", "2i", 0.4656, 0.7628, 0.2372], ["S", "2i", -0.0267, 0.6782, 0.7018], ["O", "2i", 0.1055, 0.7928, 0.8458], ["O", "2i", 0.2958, 0.2891, 0.342], ["F", "2i", 0.1957, 0.9132, 0.1896], ["F", "2i", 0.2639, 0.7022, 0.417], ["F", "2i", 0.2575, 0.5743, 0.1], ["F", "2i", 0.2641, 0.3805, 0.734], ["F", "2i", 0.3274, 0.0396, 0.6395], ["F", "2i", 0.3522, 0.1632, 0.9553]], "relaxed_in": "r²SCAN+U+rVV10 (U = 2.3 eV on Co)", "starting_structure": "a measured one from the Crystallography Open Database"}, "ground_state": {"method": "r²SCAN+U+rVV10", "program": "dft", "energy_above_hull_meV_per_atom": 20, "magnetic_order": "ferromagnetic", "kind_of_order_is_decided_in_this_method": false}, "notes_on_the_results": {"notes": ["No mode is imaginary at the wavevectors that were calculated. Between them the interpolation dips to 7i cm⁻¹ in a few modes, which is probably its own error. Calculated directly at q = (0, 1/6, 1/6), where it gave 7i, the lowest mode is 11 cm⁻¹.", "The zone's boundary is listed only where a wave doubles the cell. The softest mode there has 34% of its kinetic energy on Sb, 33% on F, 12% on Co and 10% on O, and moves the atoms mostly along c.", "The displacements are unsettled and may be far off, and the sums at 50 to 200 K are less sure than the rest, since they rest on the longest waves, which the interpolation makes too soft.", "A mode at Γ or on the zone's boundary is too soft, beside the calculation's noise, to be sure of its frequency or that it's real.", "The forces are those of its calculated ferromagnetic order at 0 K.", "The dispersion's lines are in the reciprocal axes of the conventional cell, and run from Γ up to the wave that doubles the primitive cell. A point with * is interpolated, which is least sure for the lowest branches, and can make a real mode imaginary. At ζ = 0 the longitudinal modes have their shift for that direction. Here the interpolation may well make the lowest modes too soft.", "The remaining notes are on the crystal's structure and ground state.", "Its volume ends 7% smaller than in the measured structure from which it began. The calculation leaves out thermal and zero-point expansion.", "The magnetic order is undecided, since the lowest states are too close to rank with confidence."]}, "run_times": {"this_property": ["r²SCAN+U+rVV10 single point, 331 runs (spin-polarised): from 20 s (21 atoms, 64 k-points) to 6.8 min (126 atoms, 12 k-points) on 16 vCPUs, summing to 8.2 h.", "r²SCAN+U+rVV10 single point, 128 runs (84 atoms, 16 k-points, spin-polarised): 76 s to 6.3 min each on 16 vCPUs, summing to 6.4 h.", "PBEsol+U single point, 4 runs (21 atoms, spin-polarised): from 12 s (18 k-points, light settings) to 19 s (36 k-points) on 4 vCPUs (AMD EPYC), summing to 61 s.", "PBEsol+U search for the lowest filling of the orbitals, 2 runs (21 atoms, spin-polarised, light settings): 13 s (8 k-points) and 63 s (12 k-points) on 4 vCPUs (AMD EPYC).", "PBEsol+U relaxation, 3 runs (21 atoms, spin-polarised): from 9 s (32 k-points, 2 steps) to 46 s (36 k-points, 12 steps) on 16 vCPUs (AMD EPYC), summing to 87 s.", "PBEsol+U single point with band energies, 2 runs (21 atoms, 120 k-points, spin-polarised): 20 s (bands at 31 k-points) and 34 s (bands at 108 k-points) on 16 vCPUs (AMD EPYC).", "PBEsol+U DFPT permittivity and Born charges with their ground state (21 atoms, 32 k-points, spin-polarised): 3.5 min on 16 vCPUs (AMD EPYC).", "phonopy, phonon spectrum and thermal properties from given force constants (21 atoms): 11 s on 4 vCPUs (AMD EPYC).", "phonopy, phonon density of states from given force constants (21 atoms): 5 s on 4 vCPUs (AMD EPYC).", "phonopy, phonon dispersion from given force constants (21 atoms): 2 s on 4 vCPUs (AMD EPYC).", "Together these used 236 vCPU-hours."]}}